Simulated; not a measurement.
{"formula": "Hf2Cr3Co", "space_group": "C2/m", "property": "plasma frequency and Fermi velocity", "method": {"name": "r²SCAN", "program": "The DFT code and BoltzTraP2 26.3.1", "known_error": "In our tests on 28 metals, its plasma frequencies missed the measured ones by 13% in the median and were mostly too high, most of all in the magnets Fe and FeSn, at 1.7 and 2.6 times the measured."}, "notes": ["BoltzTraP2 interpolated the bands from 644 irreducible k-points. The sums over the Fermi surface are at 300 K, without spin–orbit coupling. The plasma frequency is Drude's, unscreened. All electrons are taken to have one mean free path λ, which isn't calculated. Correlations that make electrons heavier are left out.", "These are the figures of the magnetic order that is given, and can change much with that order.", "The remaining notes are on the crystal's structure and ground state.", "r²SCAN puts the magnetic metals Cr, Fe and Co too low in energy beside many of their compounds, so one that has been made can seem unstable, most of all where that element is among its competing phases.", "r²SCAN can give a metal moments that are too large, or that the real one lacks, and can choose the wrong order."], "structure": {"cell": {"a": 8.332, "b": 5.23, "c": 5.034, "beta": 123.98}, "sites": [["Hf", "4i", 0.3712, 0, 0.6234], ["Cr", "2a", 0, 0, 0], ["Cr", "4e", 0.25, 0.25, 0], ["Co", "2c", 0, 0, 0.5]], "relaxed_in": "r²SCAN", "starting_structure": "a calculated one from the Alexandria database"}, "values": {"plasma_frequency_eV": 2.99, "rms_fermi_velocity_1e5_m_per_s": 2.71, "resistivity_times_mean_free_path_1e-16_ohm_m2": 16.9, "lowest_plasma_frequency_eV": 2.62, "highest_plasma_frequency_eV": 3.28, "resistivity_times_mean_free_path_along_best_axis_1e-16_ohm_m2": 14.6, "resistivity_times_mean_free_path_along_worst_axis_1e-16_ohm_m2": 20.2, "spin_polarisation_of_current_percent": 46}, "ground_state": {"method": "r²SCAN", "program": "dft", "energy_above_hull_meV_per_atom": 128, "magnetic_order": "ferrimagnetic"}, "notes_on_the_results": {"notes": ["The plasma frequency is 3.28 eV at 5° from [10−1], 3.03 at 25° from the normal to the ab plane and 2.62 along b, with a root mean square of 2.99.", "The resistivity times λ is 14.6 × 10⁻¹⁶ Ω m² at 15° from a, 16.9 at 15° from the normal to the ab plane and 20.2 along b, with a harmonic mean of 16.9.", "The mean plasma frequency is 2.56 eV for the majority spin and 1.55 eV for the minority spin, which add in squares. In these sums the two spins have 0.34 and 0.36 states per eV and atom, with root-mean-square velocities of 3.32 and 1.96 × 10⁵ m/s. With one relaxation time, the current's spin polarisation is 46%, in favour of the majority spin.", "The remaining notes are on the crystal's structure and ground state.", "The crystal's relaxation began in space group R-3m with 6 atoms in the primitive cell, and didn't keep that symmetry."]}, "run_times": {"this_property": ["r²SCAN single point with band energies, 3 runs (6 atoms, 10×10×10 k-mesh, spin-polarised): from 26 s (bands at 230 k-points) to 31 s (bands at 320 k-points) on 16 vCPUs (AMD EPYC), summing to 87 s.", "BoltzTraP2, band interpolation and Boltzmann transport, 2 runs (6 atoms, 10 bands): 7 s (230 irreducible k-points) and 7 s (644 irreducible k-points) on 4 vCPUs (AMD EPYC).", "Together these used 24 vCPU-minutes."]}}